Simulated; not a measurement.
{"formula": "Ba2Mn2Bi2O", "space_group": "P6_3/mmc", "property": "lattice thermal conductivity", "of": {"temperature_K": 300}, "method": {"name": "the phonons' Boltzmann equation with three-phonon, four-phonon and isotope scattering but none by spins, and wave-like tunnelling between branches, on forces from r²SCAN+rVV10", "program": "The DFT code, phono3py 4.13 and FourPhonon 1.3, with our own scripts for the force constants", "known_error": "In our test of r²SCAN near 300 K on 44 crystals that are bonded in three dimensions, it lay typically 13% above single crystals' measured values and 50% above polycrystals', and one in ten was off by a factor of 2. None of those was a metal or a magnet, or held hydrogen."}, "notes": ["The conductivity is a mean over directions, for the perfect lattice as it is at 0 K, whether or not that survives to this temperature.", "The strongest bonds set the cubic forces' share, which says little of a loosely held atom.", "The carriers' medians are weighted by the heat that each mode carries, and that of the free path needn't be the product of the other two. These medians follow whichever modes still carry the heat, so more scattering can raise them.", "Branches are counted from the lowest at each wavevector.", "The phonons' mesh has 507 wavevectors, and a listed mode's share of the heat is that of all its equivalent wavevectors together. The modes nearest Γ also stand for the longer waves that the mesh misses, so their shares, and those of the lowest frequencies, depend on the mesh.", "Tunnelling between branches is in the conductivity, and is left out of the shares of the heat and of the medians.", "The grains' walls are taken to scatter every phonon. The values by axis within one grain have the bulk crystal's tunnelling.", "An element's sites are numbered in the order in which the structure lists them.", "The heat capacity and the diffusivity too are the vibrations' alone.", "Wavevectors q are in the reciprocal axes of the conventional cell.", "The vibrations are calculated without spin–orbit coupling, which can shift them with such heavy atoms.", "The remaining notes are on the crystal's structure and ground state.", "Without spin–orbit coupling, the gap in r²SCAN+rVV10 of a compound of Pb, Bi or Po can be far wider than the real one, as it is in PbTe and Bi₂Te₃.", "With spin–orbit coupling a gap in r²SCAN+rVV10 is usually too narrow, so it needn't be nearer the real one than the gap without.", "r²SCAN+rVV10 can choose the wrong magnetic order, or give one to a crystal that really has none."], "caution": "Some of these results are doubtful; see the notes after them.", "values": {"conductivity_W_per_m_K": 3.5, "conductivity_by_axis_W_per_m_K": {"a": 3.7, "b": 3.7, "c": 3.0}, "isotopically_pure_conductivity_W_per_m_K": 3.5, "conductivity_in_100_nm_grains_W_per_m_K": 2.3, "conductivity_by_axis_within_one_100_nm_grain_W_per_m_K": {"a": 2.5, "b": 2.5, "c": 2.0}, "frequency_below_which_heat_is_carried_in_100_nm_grains_cm-1": {"50%": 51, "90%": 77}, "percent_of_heat_by_the_lowest_three_branches_in_100_nm_grains": 32, "lattice_thermal_diffusivity_mm2_per_s": 2.5, "isochoric_heat_capacity_MJ_per_m3_K": 1.38, "heat_carriers": {"median_free_path_nm": 34, "median_speed_km_per_s": 1.6, "median_lifetime_ps": 25, "percent_of_heat_capacity_that_carries_half_the_heat": 2.4}, "frequency_below_which_heat_is_carried_cm-1": {"50%": 44, "90%": 69}, "percent_of_heat_by_frequency_cm-1": {"0 to 20": 13, "20 to 30": 21, "30 to 40": 10, "40 to 50": 13, "50 to 60": 22, "60 to 70": 11, "70 to 80": 4, "80 to 90": 2, "over 90": 4}, "percent_of_heat_by_branch": {"1": 15, "2": 10, "3": 18, "4": 5, "5": 10, "6": 8, "7 to 42": 35}, "modes_that_carry_the_most_heat": [{"branch": 3, "at": "q = (1/13, 0, 0)", "equivalent_wavevectors": 6, "frequency_cm-1": 21, "speed_km_per_s": 3.3, "lifetime_ps": 100, "percent_of_heat": 7.5}, {"branch": 1, "at": "q = (1/13, 0, 1/3)", "equivalent_wavevectors": 12, "frequency_cm-1": 15, "speed_km_per_s": 1.8, "lifetime_ps": 110, "percent_of_heat": 4.0}, {"branch": 5, "at": "q = (1/13, 0, 1/3)", "equivalent_wavevectors": 12, "frequency_cm-1": 29, "speed_km_per_s": 3.2, "lifetime_ps": 26, "percent_of_heat": 3.2}, {"branch": 1, "at": "q = (1/13, 0, 0)", "equivalent_wavevectors": 6, "frequency_cm-1": 11, "speed_km_per_s": 1.7, "lifetime_ps": 140, "percent_of_heat": 2.9}, {"branch": 3, "at": "q = (0, 0, 1/3)", "equivalent_wavevectors": 2, "frequency_cm-1": 18, "speed_km_per_s": 3.1, "lifetime_ps": 120, "percent_of_heat": 2.6}, {"branch": 9, "at": "q = (2/13, 1/13, 1/3)", "equivalent_wavevectors": 24, "frequency_cm-1": 59, "speed_km_per_s": 2.1, "lifetime_ps": 24, "percent_of_heat": 1.9}, {"branch": 2, "at": "q = (1/13, 0, 1/3)", "equivalent_wavevectors": 12, "frequency_cm-1": 17, "speed_km_per_s": 2.0, "lifetime_ps": 36, "percent_of_heat": 1.6}, {"branch": 3, "at": "q = (1/13, 0, 1/3)", "equivalent_wavevectors": 12, "frequency_cm-1": 24, "speed_km_per_s": 1.9, "lifetime_ps": 46, "percent_of_heat": 1.4}], "heat_capacity_weighted_anharmonic_linewidth_percent_of_frequency": 1.1, "cubic_forces_at_classical_thermal_displacements_percent_of_harmonic": 21, "four_phonon_percent_of_heat_carrying_phonons_scattering": 12, "tunnelling_percent_of_conductivity": 3}, "structure": {"cell": {"a": 4.787, "c": 19.991}, "sites": [["Ba", "2a", 0, 0, 0], ["Ba", "2b", 0, 0, 0.25], ["Mn", "4f", "1/3", "2/3", 0.1522], ["Bi", "4f", "1/3", "2/3", 0.6137], ["O", "2c", "1/3", "2/3", 0.25]], "relaxed_in": "r²SCAN+rVV10", "starting_structure": "a measured one from the Crystallography Open Database"}, "ground_state": {"method": "r²SCAN+rVV10", "program": "dft", "energy_above_hull_meV_per_atom": 0, "magnetic_order": "antiferromagnetic"}, "notes_on_the_results": {"notes": ["The force constants were fitted to the forces in 28 randomly displaced supercells, without the long-range forces of Born charges, which couldn't be calculated.", "The forces are those of the antiferromagnetic state that was calculated, at 0 K. Its spins then have less symmetry than the crystal, so the fit averages the force constants over their domains, and misses the harmonic forces by 1.6%. Heat that the spins carry is left out, and so is their scattering of phonons. That scattering would lower the lattice's part, above all where the spins are disordered. In our test at 300 K, MnF₂, MnO and MnTe, and NiO and Fe₂O₃ with a U, came out at 0.7 to 1.4 times their measured conductivities, but Cr₂O₃ at 3.4 times.", "The conductivity would be 21% higher without four-phonon scattering, and 1% lower in the relaxation-time approximation.", "Our own correction for the longest sound waves, which phono3py's mesh samples poorly, gives 10% of the conductivity.", "Tunnelling isn't calculated again for the mean values without four-phonon scattering, with one isotope of each element and in grains, but is held at 0.09 W/(m K).", "By the fitted force constants, the lowest optical mode at Γ is 33 cm⁻¹, moving the atoms mostly perpendicular to c, with 52% of its kinetic energy on Bi, 28% on Ba (28% on Ba2) and 17% on Mn; and the lowest mode of the waves that double the cell, at A, is 18 cm⁻¹, moving the atoms mostly perpendicular to c, with 52% of its kinetic energy on Bi, 33% on Ba (18% on Ba2 and 15% on Ba1) and 14% on Mn. Under 40 cm⁻¹ the fit can be off by tens of cm⁻¹, and can hide a weak instability.", "A separate calculation of its harmonic spectrum, by frozen waves, found no imaginary mode at its own wavevectors.", "The remaining notes are on the crystal's structure and ground state.", "In its magnetic order, a distortion strains the crystal by up to 0.4% and shifts atoms by up to 0.02 Å, which is averaged out in the structure that is given.", "The ground state's band edges weren't searched for again with spin–orbit coupling, so its gap with that may be too wide."]}, "run_times": {"this_property": ["Drawing of randomly displaced supercells: 1 s on 4 vCPUs (Intel Xeon).", "r²SCAN+rVV10 single point, 32 runs (spin-polarised): from 52 s (112 atoms, 2 k-points) to 5.7 min (140 atoms, 2×2×2 k-mesh) on 16 vCPUs (AMD EPYC), summing to 63 min.", "PBEsol+U single point (28 atoms, 18 k-points, spin-polarised): 37 s on 4 vCPUs (AMD EPYC).", "PBEsol+U single point, 2 runs (28 atoms, spin-polarised): 26 s (48 k-points) and 28 s (64 k-points) on 16 vCPUs (AMD EPYC).", "PBEsol+U relaxation (28 atoms, 24 k-points, spin-polarised, 5 steps): 29 s on 16 vCPUs (AMD EPYC).", "PBEsol+U single point with band energies, 2 runs (28 atoms, 48 k-points, spin-polarised): 36 s (bands at 15 k-points) and 87 s (bands at 57 k-points) on 16 vCPUs (AMD EPYC).", "PBEsol+U DFPT permittivity and Born charges with their ground state, 2 runs (28 atoms, spin-polarised): 20 min (30 k-points, 144-point k-mesh for the field's response in a reduced basis) and 53 min (120 k-points) on 32 vCPUs (AMD EPYC).", "phono3py and FourPhonon, phonon Boltzmann transport with three-phonon scattering and randomly sampled four-phonon processes, after a fit of force constants to given forces (14 atoms, 507 three-phonon q-points): 2.1 min on 16 vCPUs (AMD EPYC).", "Together these used 57 vCPU-hours."]}}